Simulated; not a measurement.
{"formula": "Si5O(PO4)6", "space_group": "R-3", "property": "refractive index and optical absorption", "method": {"name": "r²SCAN by independent particles, moved to HSE06's gap, without excitons, local fields, phonons or spin–orbit coupling", "program": "dft", "known_error": "In our tests on 54 crystals with direct gaps over 1.2 eV, it missed the refractive index measured below the gap by 3% on average, while Abbe numbers were about a quarter too high, and absorption near the edge was often only half the measured."}, "notes": ["The onsets share the error of HSE06's gap. In our tests on 19 crystals other than halides to which it gave over 6 eV, HSE06 missed the measured gap, mostly an edge of absorption, by 0.65 eV on average, and was usually too narrow.", "The remaining notes are on the crystal's structure and ground state.", "The gap in r²SCAN is typically 20 to 30% too narrow, by our tests."], "structure": {"cell": {"a": 7.869, "c": 24.193}, "sites": [["Si", "3a", 0, 0, 0], ["Si", "6c", 0, 0, 0.1799], ["Si", "6c", 0, 0, 0.4341], ["P", "18f", 0.019, 0.2856, 0.9075], ["O", "3b", 0, 0, 0.5], ["O", "18f", 0.0205, 0.8188, 0.4101], ["O", "18f", 0.0647, 0.2092, 0.9593], ["O", "18f", 0.0804, 0.8742, 0.7783], ["O", "18f", 0.0828, 0.87, 0.1374]], "relaxed_in": "r²SCAN", "starting_structure": "a calculated one from the Materials Project"}, "values": {"refractive_index_at_long_wavelengths": 1.55, "electronic_permittivity": 2.41, "refractive_index_at_589_nm": 1.56, "birefringence_at_long_wavelengths": 0.001, "birefringence_at_589_nm": 0.001, "abbe_number": 95, "onset_of_direct_absorption_at_1_per_μm_eV": 9.07, "onset_above_band_gap_eV": 1.22, "onset_of_direct_absorption_at_10_per_μm_eV": 9.88, "direct_absorption_at_589_nm_per_μm": 0, "efficiency_of_an_ideal_solar_cell_0.5_μm_thick_by_direct_absorption_percent": 0.0}, "ground_state": {"method": "r²SCAN", "program": "dft", "energy_above_hull_meV_per_atom": 0, "magnetic_order": "none"}, "notes_on_the_results": {"notes": ["Every transition is moved up by 1.16 eV, which makes the least direct gap 7.85 eV, as in HSE06. That is also its band gap.", "The transition across r²SCAN's least direct gap, at Γ, is forbidden or nearly so: its Kane energy 2|p|²/m is under 0.01 eV. The first transition at that point whose mean Kane energy is 1 eV or more lies 1.28 eV higher.", "Direct absorption that is under 1 per μm, but can still matter in a thick piece, begins at the least direct gap of 7.85 eV.", "Some polarisation reaches 1 per μm at 8.99 eV, and at 9.12 eV all of them do, a spread of 0.13 eV. By axis, it is first reached at 9.12 eV across c and 8.99 eV along c.", "Up to 15 eV, the mean ε₂, smoothed, has a peak of 3.1 at 12.3 eV."]}, "run_times": {"this_property": ["HSE06 single point with band energies (36 atoms, 16 k-points, bands at 1 k-point): 40 s on 16 vCPUs (AMD EPYC).", "r²SCAN single point with independent-particle optics, 2 runs (36 atoms, 50 k-points): 9 s (1 k-point for the optics, 74 empty bands) and 1.9 min (111 empty bands) on 16 vCPUs (AMD EPYC).", "Together these used 43 vCPU-minutes."]}}